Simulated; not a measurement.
{"formula": "YMg30VO32", "space_group": "P4/mmm", "property": "relaxed structure and formation energy", "method": {"name": "r²SCAN+U (U = 1 eV on V)", "program": "dft", "known_error": "On oxides and halides with a U in our tests, it missed measured formation enthalpies by 0.03 eV per atom and volumes by 1% on average. Its competing phases and elements may have used any of our builds. Put on one zero, their energies agreed within 0.13 meV per atom in nine of ten, but about one magnetic run in fifty ended in another state."}, "notes": ["A learned potential took the relaxation's first steps, and DFT finished it. No distortion of lower symmetry was looked for, except any that an order of spins or orbitals brings, so the crystal may be unstable against one.", "The hull is built from a list of measured and predicted phases of these elements, in the same method. Most of those were relaxed by a learned potential and then loosely by DFT, which in a few left the potential's cell as it was.", "The energies of the metals with a U, and of O₂, F₂ and Cl₂, each have a shift that is fitted to measured formation enthalpies.", "The states at the Fermi level are averaged over about 0.1 eV.", "A label such as Mg1 counts that element's sites, in the structure's order.", "The formation energy is relative to hcp Y (ferromagnetic in r²SCAN, unlike the real metal; the moments lower that metal by about 40 meV per Y atom), hcp Mg, V's fitted energy and O₂'s fitted energy.", "r²SCAN+U can choose the wrong magnetic order, or give one to a crystal that really has none."], "caution": "Some of these results are doubtful; see the notes after them.", "structure": {"cell": {"a": 8.52, "c": 8.52}, "sites": [["Y", "1a", 0, 0, 0], ["Mg", "1b", 0, 0, 0.5], ["Mg", "1d", 0.5, 0.5, 0.5], ["Mg", "2e", 0, 0.5, 0.5], ["Mg", "2f", 0, 0.5, 0], ["Mg", "4j", 0.2562, 0.2562, 0], ["Mg", "4k", 0.2512, 0.2512, 0.5], ["Mg", "8s", 0.2566, 0, 0.2566], ["Mg", "8t", 0.2507, 0.5, 0.2516], ["V", "1c", 0.5, 0.5, 0], ["O", "2g", 0, 0, 0.2593], ["O", "2h", 0.5, 0.5, 0.2543], ["O", "4i", 0, 0.5, 0.2518], ["O", "4l", 0.259, 0, 0], ["O", "4m", 0.2512, 0, 0.5], ["O", "4n", 0.2468, 0.5, 0], ["O", "4o", 0.2498, 0.5, 0.5], ["O", "8r", 0.2498, 0.2498, 0.2495]], "relaxed_in": "r²SCAN+U (U = 1 eV on V)", "before_relaxation": {"source": "a calculated one from the Materials Project", "space_group": "P4/mmm", "cell": {"a": 8.627, "c": 8.626}, "sites": [["Y", "1a", 0, 0, 0], ["Mg", "1b", 0, 0, 0.5], ["Mg", "1d", 0.5, 0.5, 0.5], ["Mg", "2e", 0, 0.5, 0.5], ["Mg", "2f", 0, 0.5, 0], ["Mg", "4j", 0.2562, 0.2562, 0], ["Mg", "4k", 0.251, 0.251, 0.5], ["Mg", "8s", 0.2565, 0, 0.2563], ["Mg", "8t", 0.2506, 0.5, 0.2512], ["V", "1c", 0.5, 0.5, 0], ["O", "2g", 0, 0, 0.2589], ["O", "2h", 0.5, 0.5, 0.2542], ["O", "4i", 0, 0.5, 0.2512], ["O", "4l", 0.2588, 0, 0], ["O", "4m", 0.251, 0, 0.5], ["O", "4n", 0.2466, 0.5, 0], ["O", "4o", 0.2497, 0.5, 0.5], ["O", "8r", 0.2495, 0.2495, 0.2491]]}}, "values": {"formation_energy_eV_per_atom": -2.97, "energy_above_hull_meV_per_atom": 75, "band_gap_eV": 0.0, "states_at_fermi_level_per_eV_per_atom": 0.03, "unenhanced_sommerfeld_coefficient_mJ_per_K2_per_mol_of_atoms": 0.06, "density_g_per_cm3": 3.71, "volume_Å3_per_atom": 9.66, "magnetic_order": "ferromagnetic", "kind_of_order_is_decided_in_this_method": false, "net_moment_μB_per_formula_unit": 3.05, "dimensions_of_bonding": 3, "is_polar": false, "nearest_neighbours_Å": {"Mg–O": 2.05, "V–O": 2.16, "Y–O": 2.21}, "neighbours": {"Y": "6 O at 2.21 Å [YO₆ octahedron]", "Mg1, Mg2, Mg3 and Mg4": "6 O at 2.05 to 2.15 Å [MgO₆ octahedron]", "Mg5, Mg6, Mg7 and Mg8": "6 O at 2.07 to 2.19 Å [MgO₆ octahedron, angles 87 to 94°]", "V": "6 O (4 at 2.16 and 2 at 2.17 Å) [VO₆ octahedron]", "O1 and O4": "5 Mg at 2.05 to 2.19 Å and 1 Y at 2.21 Å", "O2 and O6": "5 Mg at 2.08 to 2.14 Å and 1 V at 2.16 to 2.17 Å", "O3, O5, O7 and O8": "6 Mg at 2.07 to 2.15 Å"}, "shortest_distances_of_other_pairs_Å": {"Mg–Mg": 2.93, "Mg–V": 2.94, "Y–Mg": 3.09}, "lowest_mixture_of_other_formulas": [{"formula": "MgO", "space_group": "Fm-3m", "share_of_atoms": 0.938, "formation_energy_eV_per_atom": -3.047, "structure_is_from": "the Materials Project"}, {"formula": "Y2O3", "space_group": "Ia-3", "share_of_atoms": 0.026, "formation_energy_eV_per_atom": -3.96, "structure_is_from": "the Materials Project"}, {"formula": "YVO3", "space_group": "Pnma", "share_of_atoms": 0.026, "formation_energy_eV_per_atom": -3.285}, {"formula": "V", "share_of_atoms": 0.01}], "energy_above_that_mixture_meV_per_atom": 75}, "notes_on_the_results": {"notes": ["Through its 6 O, Y shares edges with 12 Mg, and corners with 6 Mg. Through its 6 O, each Mg shares edges with 0 to 1 Y, 10 to 12 Mg and 0 to 1 V, and corners with 0 to 2 Y, 2 to 6 Mg (Mg–O–Mg 176 to 180°) and 0 to 2 V. Through its 6 O, V shares edges with 12 Mg, and corners with 6 Mg.", "No other structure of this formula was found to lie lower.", "The lowest calculated mixture of competing phases rests on the fitted energy of V, with which that metal's compounds are usually off by 0.1 eV for each of its atoms, and seldom by over 0.3. Alloys and other metal-rich compounds of V are left out in r²SCAN+U, and one of them might lower the mixture.", "The magnetic order is undecided, since the lowest states are too close to rank with confidence. The spins lie 8.5 Å or more apart and hardly couple, so they would be paramagnetic at all but the lowest temperatures.", "Occupations of the d shells' natural orbitals, out of 1 for each spin, with U = 1 eV on V: V, majority 0.99 × 3, 0.16 × 2 and minority 0.13 × 2, 0.05 × 3.", "The electrons with a U may settle in several states, and this is the lowest that a search found in this cell.", "Its Fermi level lies about 1.1 eV above a gap of about 2.4 eV, with 1 electron between them for every 64 atoms.", "The crystal comes out as a metal with its U, which suits insulators: a U favours moments, and an order of charges or orbitals that would open a gap can be missed."]}, "run_times": {"relaxation_and_ground_state": ["The learned potential PET-OMat, first guess at the structure, which DFT may not use (64 atoms): 10 s on 4 vCPUs (AMD EPYC).", "r²SCAN+U single point, 14 runs (spin-polarised): from 18 s (64 atoms, 3×3×3 k-mesh, light settings) to 3.6 min (128 atoms, 5×5×5 k-mesh) on 16 vCPUs, summing to 16 min.", "r²SCAN+U search for the lowest filling of the orbitals, 2 runs (64 atoms, 4 k-points, spin-polarised, light settings): 6.8 to 7.8 min each on 4 vCPUs (Intel Xeon).", "r²SCAN+U relaxation (64 atoms, 54 k-points, spin-polarised, 4 steps): 49 s on 16 vCPUs (Intel Xeon).", "r²SCAN+U single point (64 atoms, 54 k-points, light settings): 35 s on 16 vCPUs (AMD EPYC).", "r²SCAN+U single point with band energies (64 atoms, 250 k-points, bands at 58 k-points, spin-polarised): 4.5 min on 16 vCPUs (Intel Xeon).", "Together these used 6.8 vCPU-hours."]}}